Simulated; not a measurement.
{"formula": "YNi4Al8", "space_group": "I4/mmm", "property": "surface energy and work function", "of": {"face": "(1 1 0)", "termination": "half a plane of YNi2, with 2 Al at 1.34 Å beneath it as cut"}, "method": {"name": "r²SCAN on a slab", "program": "dft", "known_error": "In our r²SCAN tests, work functions were 0.2 eV too low on average and up to 0.7 (37 faces of 16 crystals), and five elements' mean surface energies within 21% of measurement; compounds' are untested."}, "notes": ["The slab has no spin, so any moment that Ni would take up at the face is left out.", "The surface stress is rough: in our test on one face of a metal, it went from 0.8 to 1.9 N/m with the mesh and the thickness.", "The cut leaves half of one plane on each side, and a face that ends in a whole plane can have very different values.", "The cut breaks 26.2 Ni–Al (2.49 to 2.61 Å), 19.7 Y–Al (2.94 to 3.16 Å), 13.1 Y–Ni (3.27 Å) and 6.6 Al–Al (2.69 Å) bonds per nm², for the two new faces together.", "The slab is bare and stoichiometric. A learned potential (PET-OMat) chose its cut and starting positions, from which r²SCAN relaxed it. A reconstruction may have been missed, and no other thickness was tried."], "values": {"surface_energy_J_per_m2": 2.09, "work_function_eV": 3.42, "tensile_surface_stress_averaged_over_directions_N_per_m": 1.3, "outer_atoms_move_out_from_slab_middle_A": {"Y": 0.0, "Ni": -0.31}}, "structure": {"cell": {"a": 8.539, "c": 5.051}, "sites": [["Y", "2a", 0, 0, 0], ["Ni", "8f", 0.25, 0.25, 0.25], ["Al", "8i", 0.3442, 0, 0], ["Al", "8j", 0.2774, 0.5, 0]], "relaxed_in": "r²SCAN", "starting_structure": "a calculated one from the Alexandria database", "slab": {"atoms": 52, "thickness_A": 12.1, "surface_cell": {"a": 5.05, "b": 12.08, "gamma": 90.0}}}, "ground_state": {"method": "r²SCAN", "program": "dft", "energy_above_hull_meV_per_atom": 6, "magnetic_order": "none"}, "notes_on_the_results": {"notes": ["Another cut of this face gives 2.0 J/m², as the mean of its two sides.", "Another cut of this face gives 1.98 J/m², as the mean of its two sides."]}, "run_times": {"this_property": ["The learned potential PET-OMat, first guess at the structure, which DFT may not use (13 atoms): 9 s on 4 vCPUs (AMD EPYC).", "The learned potential PET-OMat, screening and relaxations of candidate slabs, 3 runs (at most 112 atoms): from 48 s (1 face) to 3.6 min (12 faces) on 16 vCPUs (AMD EPYC), summing to 5.9 min.", "r²SCAN relaxation in a fixed cell, 6 runs (cell with vacuum): from 31 s (26 atoms, 64 k-points, 4 steps) to 4.0 min (78 atoms, 20 k-points, 5 steps) on 16 vCPUs (Intel Xeon), summing to 9.2 min.", "r²SCAN single point, 12 runs: from 13 s (13 atoms, 11×11×11 k-mesh) to 4.7 min (78 atoms, 42 k-points, cell with vacuum) on 16 vCPUs (Intel Xeon), summing to 20 min.", "Together these used 9.3 vCPU-hours.", "These runs were for 6 cuts of its faces together."]}}